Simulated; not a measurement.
{"formula": "BiAlSe3", "space_group": "Ama2", "property": "phonon spectrum", "method": {"name": "harmonic phonons by finite displacements in r²SCAN+rVV10", "program": "Our DFT code for the forces and phonopy 4.13 for the interpolation, with our own scripts for the force constants and sums", "known_error": "In our tests of r²SCAN, 11 of 136 crystals with a measured structure had an imaginary mode, and in 7 crystals whose lowest mode was at 20i to 73i cm⁻¹, VASP's lay within 9 cm⁻¹ of it."}, "notes": ["The force constants are from frozen waves at 6 distinct wavevectors, on a superlattice that is at least 8 Å across.", "The LO–TO splitting is from Born charges and ε∞ found by perturbation theory in our DFT code with r²SCAN.", "The optical frequencies at Γ are without the shift of the longitudinal modes.", "The zone's boundary is listed only where a wave doubles the cell.", "The dispersion's lines are in the reciprocal axes of the conventional cell, and run from Γ up to the wave that doubles the primitive cell. A point with * is interpolated, which is least sure for the lowest branches, and can make a real mode imaginary. At ζ = 0 the longitudinal modes have their shift for that direction. On a superlattice under 10 Å across, a low mode with * can be off by half or more, as one was in our test of HfVGe.", "A negative frequency is an imaginary one.", "Wavevectors q are in the reciprocal axes of the conventional cell. After ≡ comes the shortest equivalent one.", "The vibrations are calculated without spin–orbit coupling, which can shift them with such heavy atoms.", "The remaining notes are on the crystal's structure and ground state.", "Without spin–orbit coupling, the gap in r²SCAN+rVV10 of a compound of Pb, Bi or Po can be far wider than the real one, as it is in PbTe and Bi₂Te₃.", "With spin–orbit coupling a gap in r²SCAN+rVV10 is usually too narrow, so it needn't be nearer the real one than the gap without."], "caution": "Some of these results are doubtful; see the notes after them.", "values": {"has_imaginary_modes": true, "most_imaginary_frequency_cm-1": -11, "most_imaginary_at": "q = (0, 0, 1) ≡ (0, 1, 0)", "highest_frequency_cm-1": 426, "optical_frequencies_at_gamma_cm-1": [15, 32, 52, 68, 70, 73, 75, 97, 103, 108, 108, 133, 133, 137, 138, 147, 149, 179, 180, 192, 194, 275, 277, 333, 340, 396, 398], "highest_longitudinal_frequency_at_gamma_cm-1": 426, "frequencies_at_zone_boundary_cm-1": {"q = (0, 0, 1) ≡ (0, 1, 0)": [-11, -6, 18, 24, 33, 47, 62, 69, 78, 78, 95, 105, 107, 109, 132, 133, 134, 141, 147, 155, 177, 185, 194, 196, 275, 277, 339, 340, 395, 400], "q = (0, 1/2, 1/2)": [21, 24, 32, 33, 43, 50, 79, 80, 84, 86, 97, 97, 103, 105, 134, 136, 136, 136, 146, 147, 178, 183, 193, 195, 274, 275, 336, 342, 418, 422], "q = (1/2, 1/2, 1/2)": [32, 32, 56, 56, 67, 68, 79, 79, 90, 91, 103, 105, 126, 127, 132, 132, 142, 143, 158, 158, 164, 164, 199, 200, 293, 293, 326, 326, 398, 398], "q = (1/2, 0, 1) ≡ (1/2, 1, 0)": [33, 33, 47, 47, 62, 62, 101, 101, 104, 104, 113, 113, 118, 118, 134, 134, 144, 144, 151, 151, 161, 161, 198, 198, 292, 292, 318, 318, 400, 400], "q = (1/2, 0, 0)": [34, 34, 47, 47, 62, 62, 102, 102, 105, 105, 113, 113, 119, 119, 134, 134, 143, 143, 151, 151, 161, 161, 199, 199, 292, 292, 318, 318, 400, 400]}, "dispersion_cm-1": {"(ζ, 0, 0)": {"ζ = 0": [0, 0, 0, 15, 32, 52, 68, 70, 73, 84, 97, 103, 108, 122, 133, 137, 138, 147, 149, 152, 179, 180, 192, 194, 277, 300, 333, 340, 396, 398], "ζ = 1/24*": [-6, 2, 16, 18, 33, 52, 68, 70, 74, 86, 97, 103, 109, 122, 133, 137, 137, 147, 148, 153, 179, 180, 192, 194, 278, 301, 333, 340, 396, 398], "ζ = 1/4*": [28, 34, 45, 46, 53, 58, 80, 83, 93, 95, 112, 114, 121, 126, 134, 136, 140, 142, 143, 158, 167, 169, 192, 193, 301, 310, 313, 317, 396, 398], "ζ = 1/2": [33, 33, 47, 47, 62, 62, 101, 101, 104, 104, 113, 113, 118, 118, 134, 134, 144, 144, 151, 151, 161, 161, 198, 198, 292, 292, 318, 318, 400, 400]}, "(0, ζ, 0)": {"ζ = 0": [0, 0, 0, 15, 32, 52, 68, 71, 73, 75, 97, 103, 108, 108, 133, 133, 137, 138, 149, 155, 179, 182, 194, 195, 275, 277, 339, 340, 396, 399], "ζ = 1/2*": [-8, -5, 16, 17, 33, 50, 64, 70, 76, 77, 96, 104, 107, 109, 133, 133, 135, 140, 148, 155, 178, 184, 194, 196, 275, 277, 339, 340, 395, 399], "ζ = 1": [-11, -6, 18, 24, 33, 47, 62, 69, 78, 78, 95, 105, 107, 109, 132, 133, 134, 141, 147, 155, 177, 185, 194, 196, 275, 277, 339, 340, 395, 400]}, "(0, 0, ζ)": {"ζ = 0": [0, 0, 0, 15, 32, 55, 68, 70, 73, 75, 99, 103, 108, 108, 133, 133, 138, 147, 148, 164, 180, 183, 192, 198, 275, 277, 333, 342, 398, 426], "ζ = 1/2*": [20, 24, 32, 33, 43, 50, 79, 80, 84, 85, 97, 97, 103, 105, 134, 136, 136, 136, 146, 147, 178, 183, 193, 195, 274, 275, 336, 342, 418, 422], "ζ = 1": [-11, -6, 18, 24, 33, 47, 62, 69, 78, 78, 95, 105, 107, 109, 132, 133, 134, 141, 147, 155, 177, 185, 194, 196, 275, 277, 339, 340, 395, 400]}}, "density_of_states": {"bin_width_cm-1": 25, "percent_of_modes": [2, 10, 9, 12, 12, 17, 9, 8, 0, 0, 0, 5, 6, 3, 0, 3, 4], "percent_imaginary": 0.1}, "mean_frequency_cm-1": null, "zero_point_energy_meV_per_atom": null, "vibrational_entropy_J_per_K_mol_atoms": null, "isochoric_heat_capacity_J_per_K_mol_atoms": null}, "structure": {"cell": {"a": 4.016, "b": 22.27, "c": 6.526}, "sites": [["Bi", "4b", 0.25, 0.1628, 0], ["Al", "4b", 0.25, 0.3827, 0.0562], ["Se", "4b", 0.25, 0.0699, 0.7061], ["Se", "4b", 0.25, 0.286, 0.2143], ["Se", "4b", 0.25, 0.4079, 0.7059]], "relaxed_in": "r²SCAN+rVV10", "starting_structure": "a calculated one from the Alexandria database"}, "ground_state": {"method": "r²SCAN+rVV10", "program": "our DFT code", "energy_above_hull_meV_per_atom": 32, "magnetic_order": "none"}, "notes_on_the_results": {"notes": ["There are imaginary modes at 1 of the 6 wavevectors that were calculated. The lowest calculated mode is 11i cm⁻¹ at the zone-boundary point q = (0, 0, 1) ≡ (0, 1, 0). It has 52% of its kinetic energy on Se and 42% on Bi, and moves the atoms mostly along c. So the crystal would probably distort at 0 K, unless zero-point motion prevents it. Heat can make such a structure stable, which harmonic phonons can't show.", "The sums over the modes don't count as values, since they need every mode to be real. With every imaginary mode taken as a real one of the same size, the sums over the zone give a mean frequency of 156 cm⁻¹, a zero-point energy of 29.0 meV per atom, and at 298 K an entropy of 38.9 and a heat capacity of 23.4 J/(K·mol of atoms). The lowest gap in the spectrum runs from 185 to 191 cm⁻¹."]}, "run_times": {"this_property": ["Our DFT code, r²SCAN+rVV10 single point (10 atoms, 96 k-points): 31 s on 4 vCPUs (Intel Xeon).", "Our DFT code, r²SCAN+rVV10 single point, 81 runs: from 10 s (10 atoms, 96 k-points) to 33 s (20 atoms, 48 k-points) on 16 vCPUs (AMD EPYC), summing to 28 min.", "Our DFT code, r²SCAN DFPT permittivity and Born charges with their ground state (10 atoms, 60 k-points, further k-points of its own for the field's response): 22 s on 16 vCPUs (AMD EPYC).", "phonopy, phonon spectrum and thermal properties from given force constants (10 atoms): 3 s on 4 vCPUs (AMD EPYC).", "phonopy, phonon density of states from given force constants (10 atoms): 2 s on 4 vCPUs (AMD EPYC).", "phonopy, phonon dispersion from given force constants (10 atoms): 1 s on 4 vCPUs (AMD EPYC).", "Together these used 7.7 vCPU-hours."]}}